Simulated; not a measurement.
{"subject": "β-Ga₂O₃ with Ce on 1.67% of the Ga sites (6.3×10²⁰ cm⁻³)", "series": ["Dopants on 1.67% of the Ga sites of β-Ga₂O₃ (6.3×10²⁰ cm⁻³)", "Ce on Ga in β-Ga₂O₃"], "host": {"name": "β-Ga₂O₃", "space_group": "C2/m", "conventional_vectors_ang": {"a": [12.256, 0.0, 0.005], "b": [0.0, 3.04, 0.0], "c": [-1.389, 0.0, 5.641]}, "about": "Its lattice was relaxed beforehand in our DFT code, with r²SCAN.", "conduction_edge_at": "Γ", "valence_edge_at": "a point 0.70 Å⁻¹ from Γ"}, "cell": {"about": "One neutral dopant in a periodic cell with the undoped lattice, so the dopants form an ordered array, all of them substitutional, with no pairs, clusters or compensating defects. It doesn't show whether so much can be dissolved, or how much of it would be active in a real sample. In particular, one neutral dopant can't form a negative DX centre by taking another's electron.", "formula": "Ga59O90Ce", "nearest_dopants_apart_ang": 12.1, "vectors_ang": [[7.517, 7.599, -5.638], [7.517, -7.599, -5.638], [-10.868, 0.0, -5.646]]}, "structure": {"method": "r²SCAN in VASP 6.6.1 (our patched build), on a k-mesh of 3×3×3, through Γ, with our own optimiser. PBEsol first relaxed 12 starts with no symmetry in a cell of 60 atoms: the dopant on each of the 2 distinct sites, and on the best one or two, with its neighbours moved out or in, with a bond broken in either of two ways, and shaken. r²SCAN then relaxed the lowest few there, each with the symmetry that it nearly had, and the best once more with no symmetry and a bond stretched. The lowest, and up to three others that might be lower at this concentration, were then relaxed in this cell. A form with less symmetry is taken only if it's lower by about 0.03 eV. In r²SCAN, a dopant whose valence differs from the replaced atom's began with a moment, and unless one is given lost it, or was lower without it. A hybrid's own relaxation, which wasn't run, might trap a carrier that this leaves free.", "site": "Ga 4i, beside 6 O", "point_group": "m", "keeps_the_site's_symmetry": true, "dopant's_move_ang": 0.25, "bonds_ang": ["O 2.205", "O 2.218", "O 2.218", "O 2.342", "O 2.387", "O 2.387"], "moment_bohr_magnetons": 0.76, "the_replaced_atom's_bonds_ang": ["O 1.938", "O 1.945", "O 1.945", "O 2.012", "O 2.073", "O 2.073"], "atoms_near_the_dopant_ang": ["Ce 0.000 0.000 0.000", "O 2.201 0.000 0.140", "O -0.534 1.857 1.090", "O -0.534 -1.857 1.090", "O -2.112 0.000 -1.013", "O 0.090 -1.679 -1.694", "O 0.090 1.679 -1.694", "O 1.023 0.000 2.796", "Ga -0.044 3.147 -0.258", "Ga -0.044 -3.147 -0.258", "Ga 0.072 -1.605 2.802", "Ga 0.072 1.605 2.802", "Ga -1.803 -1.542 -2.357", "Ga -1.803 1.542 -2.357", "Ga -3.380 0.000 0.357", "Ga 3.036 -1.590 0.420", "Ga 3.036 1.591 0.420", "O -2.770 0.000 2.108", "O 2.412 0.000 -2.624", "O 1.886 3.023 0.122", "O 1.886 -3.023 0.122", "Ga 1.449 -1.542 -2.957", "Ga 1.449 1.542 -2.957", "O -1.394 0.000 -3.485", "O -1.960 3.074 -0.944", "O -1.960 -3.074 -0.944"]}, "lattice_strain": {"method": "r²SCAN in VASP 6.6.1 (our patched build): the doped cell's stress, less the undoped cell's and corrected for the plane waves' cutoff and the forces left on its atoms, over the host's stiffness. This is the strain that would free the cell, to first order, averaged over the dopant's orientations. It includes the free carriers' own effect. The bands below are at the undoped lattice, and the gap's further change is the undoped host's under this strain, in r²SCAN.", "known_error": "Against measured lattices, for 17 dopants in Si, Ge, diamond, GaAs, GaSb and two oxides, the median error in the strain over the dopants' density was 0.25 Å³, or 9%, with every sign right, which passed our check. In those oxides, Nb's in SrTiO₃ was 1% too large, and Sn's in In₂O₃ 37% too small. It has no layered host. ", "mean_linear_strain_percent": 0.392, "by_axis_percent": {"along a": 0.438, "along b": 0.5, "normal to a and b": 0.236}, "linear_strain_over_the_dopants'_density_ang3": 6.17, "gap's_further_change_eV": -0.093}, "bands": {"method": "Each method is a self-consistent run in VASP 6.6.1 (our patched build) on the structure above, with a Gaussian smearing of 0.08 eV and no spin–orbit coupling. Our own script unfolds its orbitals by projecting them on the host's Bloch states. A doped cell's band edge is where most of the weight of the host's edge state has gone, so the dopant's own states may lie in the gap beyond it. Where the dopant splits degenerate states, an edge or valley is the mean of those that fold onto one k-point of the cell. Changes are from the same cell with no dopant, and an edge's own shift is against the mean potential at the cores of the host's atoms beyond the dopant's neighbours. A share on an atom is that of the weight within all the atoms' spheres. Carriers count as free where over half of their orbital (or 35%, if that gives a whole number of them) lies on the host's few states nearest the edge, or nearly all on its nearest dozen, and the edge itself holds some. Two filled orbitals that share one such state evenly count as one. The plane waves reach 430 eV, with the PAW files Ce_GW, Ga_d_GW and O_GW. The undoped host's Fermi surface for that many carriers comes from fine k-meshes of its primitive cell, in the same method, at 0 K, and gives the rigid bands' values. The unfolded band's shift and slope at one pair of k-points then give the values with the dopant, and those with the same carriers in a uniform background in its place. Those points lie away from the array's Bragg planes, on HSE06's surface for the nearest of 0.5, 1, 2 or 3 carriers in the cell. An ordered array also slows an orbital just by mixing in the host's states that it folds nearby, as a random alloy wouldn't. So the slope is divided by that which the same mixture of up to 14 of the nearest would have in the rigid bands. The Fermi level and the edges keep the array's repulsion between those states, except among nearly level ones, whose mean is taken. The optical mass is ne²/ε₀ωp², with ωp unscreened, so a measured plasma edge lies lower by about √ε∞. It has no enhancement by phonons. None of these functionals has the carriers' dynamical screening, which narrows a real doped crystal's gap, and only the hybrid has part of their exchange. The absorption edge is the lowest vertical transition that the carriers don't block, whether or not it's allowed, with no excitons or band tails. The band that holds no carriers is taken to shift as its edge does. The array folds host states near the conduction edge onto each other, and the dopant's self-consistent potential mixes them. The scattering potential is the root-mean-square matrix element between those that first become nearly level, about 0.92 eV from the edge and 0.56 Å⁻¹ apart, times the cell's volume. Where a second band is nearly level at the same wavevector, the mean includes the element with it too, which may be zero by symmetry. In the Born approximation the rate of scattering between them goes as its square. It isn't a mobility, and says nothing of scattering between other states. It's left out where the dopant mixes them strongly with further levels. Levels are from the doped cell's valence edge, and their ranges are over the k-points that were run. The dopant's own are the states with over a quarter of their weight on it, within the energies that were looked at.", "known_error": "The masses missed our check against measured plasma energies: for 10 pairs of host and dopant, HSE06's median error was 32%, and the meta-GGAs' 19 to 34%. In HSE06, Mo in In₂O₃ got no mass, and counts as a miss. P in Ge was within 1%, Sn in In₂O₃ about 10% too light, C in GaAs 45% too heavy, and Nb in SrTiO₃ 65% too light. Two labs' masses for Al in ZnO themselves differ by a factor of 1.8. The rise of the absorption edge, or of the Fermi level over the valence edge, missed our check: for 10 donors in oxides and GaN, HSE06's was always above the measured one, by a median of 0.24 eV, or 82%, and the meta-GGAs' by 0.23 to 0.29 eV. It had the right order in 39 of the 41 pairs of one lab's samples that differ by over 0.05 eV. The gap's narrowing by carriers missed our check: for Si in β-Ga₂O₃ and Zn in GaAs, HSE06 gave only about 12% of that inferred from measurements, and the meta-GGAs about 5%. Which of a dopant's carriers are bound, and its own levels, weren't checked against measurements, and one dopant in a cell can't be a mixture of charge states. Mo on 6.25% of In₂O₃'s In sites has no free electrons here in HSE06, though measured Mo-doped films have 2 to 5×10²⁰ cm⁻³. In our tests on F in ZnO and Al in Si, a cutoff of 620 eV with finer grids moved the meta-GGAs' change of gap, Fermi level and mass by at most 1%. For Al in 54 atoms of Si, a finer k-mesh moved HSE06's by 3%, 1% and under 1%. The array's shape matters. For 147 dopants in two shapes of cell, scaled to one concentration, r²SCAN's change of gap differed by a median of 0.012 eV (28% of it), and for one in ten by over 0.04 eV, or more than its own size. Between two shapes of cell, for 120 donors and acceptors in r²SCAN, the dopant's effect on the Fermi level differed by a median of 0.006 eV (2% of its depth), and for one in ten by over 0.04 eV (9%). Its effect on the mass differed by under 4% of the mass for nine in ten. ", "r²SCAN, a meta-GGA": {"k_mesh": "3×3×3, through Γ", "spin": "It was started with a moment, and the array's moments are all parallel. An edge's level is the two spins' mean.", "outcome": "States that aren't host-like lie at the Fermi level and pin it, so each dopant gives about 0.28 free electrons to the host's conduction band, or 1.8×10²⁰ cm⁻³. That is our estimate of what the band holds once it has one Fermi level with those states, whose own levels are held fixed. The run's coarse k-mesh counts 0.23. It's more sensitive still to the dopant's bonds, which are r²SCAN's in every method. ", "moment_bohr_magnetons": {"cell": -0.77, "in_the_dopant's_sphere": -0.71, "in_its_neighbours'": 0.04}, "undoped_gap_eV": 2.964, "gap_change_eV": 0.073, "conduction_edge": {"shift_eV": 0.064, "weight_kept_percent": 96, "on_the_dopant_percent": 0.3, "minority_spin_over_majority_eV": 0.002}, "valence_edge": {"shift_eV": -0.009, "weight_kept_percent": 95, "on_the_dopant_percent": 0.2, "minority_spin_over_majority_eV": 0.001}, "free_electrons": {"with_the_dopant": {"fermi_level_above_the_conduction_edge_eV": 0.393, "fermi_level_above_the_valence_edge_eV": 3.43, "absorption_edge's_rise_eV": 0.465}, "undoped_with_rigid_bands": {"fermi_level_above_the_conduction_edge_eV": 0.402, "absorption_edge's_rise_eV": 0.402, "optical_mass_in_electron_masses": 0.317, "optical_mass_by_axis": {"along a": 0.322, "along b": 0.321, "normal to a and b": 0.309}, "unscreened_plasma_energy_eV": 0.878, "states_at_the_fermi_level_per_eV_cm3": 7.4e+20}, "rigid_bands'_change_with_spin_orbit_coupling": {"fermi_level's_depth_eV": 0.0, "optical_mass_percent": 0}}, "conduction_band_at_the_level_that_0.5_electrons_for_each_dopant_would_reach": {"slope_over_the_undoped_band's": 0.98, "with_only_the_seven_nearest_put_down_to_the_array": 0.98, "with_the_array's_own_slowing": 0.98, "weight_kept_percent": 95, "on_the_dopant_percent": 1.1, "mostly_in_its_shell": "f", "on_the_replaced_atom_when_undoped_percent": 0.9}, "scattering_potential_for_electrons_eV_ang3": 26.0, "dopant's_own_levels": [{"shell": "f", "lies": "in the conduction band", "spin": "majority", "mean_eV": 3.42, "range_eV": [3.42, 3.43], "filled_percent": 77, "on_the_dopant_percent": 98}, {"shell": "f", "lies": "in the conduction band", "spin": "majority", "mean_eV": 4.85, "range_eV": [4.57, 5.06], "filled_percent": 0, "on_the_dopant_percent": 89}, {"shell": "f", "lies": "in the conduction band", "spin": "minority", "mean_eV": 5.28, "range_eV": [5.04, 5.86], "filled_percent": 0, "on_the_dopant_percent": 86}], "energies_looked_at_eV": [-1.2, 6.5], "notes": ["The sampled k-points lie too far beyond this Fermi surface to give a mass with the dopant."]}, "TASK, a meta-GGA made for band gaps": {"k_mesh": "3×3×3, through Γ", "spin": "It was started with a moment, and the array's moments are all parallel. An edge's level is the two spins' mean.", "outcome": "States that aren't host-like lie at the Fermi level and pin it, so each dopant gives about 0.24 free electrons to the host's conduction band, or 1.5×10²⁰ cm⁻³. That is our estimate of what the band holds once it has one Fermi level with those states, whose own levels are held fixed. The run's coarse k-mesh counts 0.17. It's more sensitive still to the dopant's bonds, which are r²SCAN's in every method. ", "moment_bohr_magnetons": {"cell": 0.83, "in_the_dopant's_sphere": 0.79, "in_its_neighbours'": -0.04}, "undoped_gap_eV": 4.06, "gap_change_eV": 0.066, "conduction_edge": {"shift_eV": 0.058, "weight_kept_percent": 96, "on_the_dopant_percent": 0.3, "minority_spin_over_majority_eV": 0.003}, "valence_edge": {"shift_eV": -0.007, "weight_kept_percent": 84, "on_the_dopant_percent": 0.5, "minority_spin_over_majority_eV": -0.001}, "free_electrons": {"with_the_dopant": {"fermi_level_above_the_conduction_edge_eV": 0.323, "fermi_level_above_the_valence_edge_eV": 4.448, "absorption_edge's_rise_eV": 0.387}, "undoped_with_rigid_bands": {"fermi_level_above_the_conduction_edge_eV": 0.329, "absorption_edge's_rise_eV": 0.329, "optical_mass_in_electron_masses": 0.34, "optical_mass_by_axis": {"along a": 0.349, "along b": 0.34, "normal to a and b": 0.33}, "unscreened_plasma_energy_eV": 0.786, "states_at_the_fermi_level_per_eV_cm3": 7.5e+20}}, "conduction_band_at_the_level_that_0.5_electrons_for_each_dopant_would_reach": {"slope_over_the_undoped_band's": 0.99, "with_only_the_seven_nearest_put_down_to_the_array": 0.98, "with_the_array's_own_slowing": 0.98, "weight_kept_percent": 95, "on_the_dopant_percent": 0.8, "mostly_in_its_shell": "f", "on_the_replaced_atom_when_undoped_percent": 1.0}, "scattering_potential_for_electrons_eV_ang3": 33.0, "dopant's_own_levels": [{"shell": "f", "lies": "in the conduction band", "spin": "majority", "mean_eV": 4.44, "range_eV": [4.43, 4.44], "filled_percent": 83, "on_the_dopant_percent": 99}, {"shell": "f", "lies": "in the conduction band", "spin": "majority", "mean_eV": 5.6, "range_eV": [5.44, 5.7], "filled_percent": 0, "on_the_dopant_percent": 93}, {"shell": "f", "lies": "in the conduction band", "spin": "minority", "mean_eV": 6.26, "range_eV": [6.08, 6.59], "filled_percent": 0, "on_the_dopant_percent": 87}], "energies_looked_at_eV": [-1.2, 7.6], "notes": ["The sampled k-points lie too far beyond this Fermi surface to give a mass with the dopant."]}, "LAK, a meta-GGA made for gaps and bonding": {"k_mesh": "3×3×3, through Γ", "spin": "It was started with a moment, and the array's moments are all parallel. An edge's level is the two spins' mean.", "outcome": "States that aren't host-like lie at the Fermi level and pin it, so each dopant gives about 0.24 free electrons to the host's conduction band, or 1.5×10²⁰ cm⁻³. That is our estimate of what the band holds once it has one Fermi level with those states, whose own levels are held fixed. The run's coarse k-mesh counts 0.17. It's more sensitive still to the dopant's bonds, which are r²SCAN's in every method. ", "moment_bohr_magnetons": {"cell": 0.83, "in_the_dopant's_sphere": 0.85, "in_its_neighbours'": -0.04}, "undoped_gap_eV": 3.245, "gap_change_eV": 0.077, "conduction_edge": {"shift_eV": 0.069, "weight_kept_percent": 96, "on_the_dopant_percent": 0.3, "minority_spin_over_majority_eV": 0.002}, "valence_edge": {"shift_eV": -0.008, "weight_kept_percent": 95, "on_the_dopant_percent": 0.2, "minority_spin_over_majority_eV": 0.0}, "free_electrons": {"with_the_dopant": {"fermi_level_above_the_conduction_edge_eV": 0.347, "fermi_level_above_the_valence_edge_eV": 3.669, "absorption_edge's_rise_eV": 0.423}, "undoped_with_rigid_bands": {"fermi_level_above_the_conduction_edge_eV": 0.355, "absorption_edge's_rise_eV": 0.355, "optical_mass_in_electron_masses": 0.319, "optical_mass_by_axis": {"along a": 0.323, "along b": 0.322, "normal to a and b": 0.311}, "unscreened_plasma_energy_eV": 0.812, "states_at_the_fermi_level_per_eV_cm3": 7e+20}}, "conduction_band_at_the_level_that_0.5_electrons_for_each_dopant_would_reach": {"slope_over_the_undoped_band's": 0.98, "with_only_the_seven_nearest_put_down_to_the_array": 0.98, "with_the_array's_own_slowing": 0.98, "weight_kept_percent": 95, "on_the_dopant_percent": 0.8, "mostly_in_its_shell": "f", "on_the_replaced_atom_when_undoped_percent": 0.9}, "scattering_potential_for_electrons_eV_ang3": 28.0, "dopant's_own_levels": [{"shell": "f", "lies": "in the conduction band", "spin": "majority", "mean_eV": 3.66, "range_eV": [3.66, 3.66], "filled_percent": 83, "on_the_dopant_percent": 98}, {"shell": "f", "lies": "in the conduction band", "spin": "majority", "mean_eV": 5.23, "range_eV": [5.04, 5.34], "filled_percent": 0, "on_the_dopant_percent": 82}, {"shell": "f", "lies": "in the conduction band", "spin": "majority", "mean_eV": 5.74, "range_eV": [5.64, 5.84], "filled_percent": 0, "on_the_dopant_percent": 87}, {"shell": "f", "lies": "in the conduction band", "spin": "minority", "mean_eV": 5.97, "range_eV": [5.71, 6.44], "filled_percent": 0, "on_the_dopant_percent": 78}], "energies_looked_at_eV": [-1.2, 6.8], "notes": ["The sampled k-points lie too far beyond this Fermi surface to give a mass with the dopant."]}, "no_result": {"HSE06": "It wasn't run in this cell."}, "agreement": "The methods agree within 15% on the number of free carriers. At the undoped lattice the gap widens in r²SCAN, TASK and LAK."}, "run_times": ["PBEsol relaxation of a doped cell in VASP, 13 runs (60 atoms): 830 to 2,310 s each on 8 vCPUs (AMD EPYC, Intel Xeon).", "r²SCAN relaxation of a doped cell in VASP, 13 runs (60 to 150 atoms): 1,505 to 27,133 s each on 32 vCPUs (AMD EPYC, Intel Xeon).", "r²SCAN bands of the doped cell in VASP (150 atoms): 16,225 s on 32 vCPUs (AMD EPYC).", "r²SCAN bands of the undoped cell in VASP (150 atoms): 4,215 s on 32 vCPUs (AMD EPYC).", "TASK bands of the doped cell in VASP (150 atoms): 12,815 s on 32 vCPUs (Intel Xeon).", "TASK bands of the undoped cell in VASP (150 atoms): 4,030 s on 32 vCPUs (AMD EPYC).", "LAK bands of the doped cell in VASP (150 atoms): 14,298 s on 32 vCPUs (Intel Xeon).", "LAK bands of the undoped cell in VASP (150 atoms): 3,169 s on 32 vCPUs (AMD EPYC).", "r²SCAN stress of the doped cell in VASP (150 atoms): 22,120 s on 32 vCPUs (AMD EPYC).", "r²SCAN stress of the undoped cell in VASP (150 atoms): 4,655 s on 32 vCPUs (AMD EPYC)."]}